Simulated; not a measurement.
{"formula": "SmCuSn", "space_group": "P6_3mc", "property": "orbital make-up of the electronic states", "method": {"name": "r²SCAN, with Löwdin's projections of the states", "program": "our DFT code", "known_error": "In our tests on 61 crystals, our DFT code and VASP agreed within 0.05 eV on a centre and 1 point on a share nine times in ten, but another choice of orbitals often changes a share by 10 to 60% of itself, and typically moves a centre by 0.1 eV, or by 0.3 for an early metal's d and 0.7 for a metal's p."}, "notes": ["Our DFT code projects the states on free atoms' orbitals, made orthogonal by Löwdin's method, and our own script averages over energy, so counts and shares are approximate.", "A shell's centre is the mean energy of the middle 80% of its filled states, over all its element's atoms, and its marks are the means around their 10% and 90% points. Its count includes its share of the bonds, so a formally empty shell has one too.", "Energies are from the Fermi level, and states are counted down to −12 eV, or −17 for Sm 5d, Sn 5s and Sn 5p. A shell may have gaps between its marks, so its centre is a mean and needn't be a level. Weight in a distant band can pull a mark far out, and the centre too.", "Densities of states are of both spins, and are converged to about 5%, except beside narrow peaks and in dips. Those at the Fermi level are averaged over about 0.1 eV, so beside a steep edge they take in its tail.", "The rest of the states lies in shells that aren't named, such as most elements' outer s, or in no orbital, as between the atoms. Most metals' empty p shells aren't projected on, so their neighbours' counts and shares take in part of that weight.", "The d shell of Sm is wide enough to take in part of the neighbours' states, so its weight in the filled states and at the Fermi level can be too high.", "These states are calculated without spin–orbit coupling, which would split Sn 5p.", "The remaining notes are on the crystal's structure and ground state.", "Sm is calculated as trivalent, with its 4f electrons held in the core, so their moment and levels are left out. Its PAW file is pslibrary's, regenerated with an added f projector that was set by agreement with VASP.", "The ground state's values with spin–orbit coupling are our DFT code's without it, plus the changes that VASP finds in r²SCAN, since our DFT code can't add it with our PAW files that hold 4f electrons in the core."], "structure": {"cell": {"a": 4.553, "c": 7.491}, "sites": [["Sm", "2a", 0, 0, 0], ["Cu", "2b", "1/3", "2/3", 0.1835], ["Sn", "2b", "1/3", "2/3", 0.7686]], "relaxed_in": "r²SCAN", "starting_structure": "a calculated one from the Materials Project"}, "values": {"filled_shells": {"Sm 5d": {"electrons_per_atom": 2.3, "centre_eV": -2.52, "lower_mark_eV": -6.5, "upper_mark_eV": -0.8}, "Cu 3d": {"electrons_per_atom": 9.7, "centre_eV": -3.29, "lower_mark_eV": -3.8, "upper_mark_eV": -2.6}, "Sn 5s": {"electrons_per_atom": 1.4, "centre_eV": -7.86, "lower_mark_eV": -8.7, "upper_mark_eV": -4.7}, "Sn 5p": {"electrons_per_atom": 3.2, "centre_eV": -2.49, "lower_mark_eV": -4.6, "upper_mark_eV": -1.0}}, "states_at_the_fermi_level_per_eV_per_atom": 0.13, "mean_states_per_eV_per_atom_in_ranges_from_the_fermi_level": {"−1.5 to 0 eV": 0.53, "−0.3 to 0 eV": 0.062, "0 to 0.3 eV": 0.27, "0 to 1.5 eV": 0.45}, "shares_at_the_fermi_level_percent": {"Sm 5d": 62, "Sn 5p": 20, "Cu 3d": 10, "the rest": 8}, "states_at_the_fermi_level_per_eV_per_atom_of_its_element": {"Sm 5d": 0.24, "Cu 3d": 0.038, "Sn 5s": 0.002, "Sn 5p": 0.074}}, "ground_state": {"method": "r²SCAN", "program": "our DFT code", "energy_above_hull_meV_per_atom": 12, "magnetic_order_without_4f_moments": "none"}, "notes_on_the_results": {"notes": ["Within 1.5 eV of the Fermi level the density of states, per eV and atom and averaged over about 0.1 eV, is highest (1.43) at −1.25 eV. It stays above half of that from −1.53 to −0.98 eV, which reaches beyond those 1.5 eV. Within 1.5 eV of the Fermi level it is lowest (0.053) at −0.20 eV.", "The remaining notes are on the crystal's structure and ground state.", "The crystal lies 12 meV per atom above another structure of this formula, one built by analogy with a form of SmAuSn, in space group F-43m."]}, "run_times": {"this_property": ["Our DFT code, r²SCAN single point with density of states (6 atoms, 405 k-points, 2,601-point k-mesh for the density of states): 54 s on 4 vCPUs (AMD EPYC)."]}}